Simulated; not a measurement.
{"formula": "TiW2", "space_group": "I4/mmm", "property": "orbital make-up of the electronic states", "method": {"name": "r²SCAN, with Löwdin's projections of the states", "program": "our DFT code", "known_error": "In our tests on 61 crystals, our DFT code and VASP agreed within 0.05 eV on a centre and 1 point on a share nine times in ten, but another choice of orbitals often changes a share by 10 to 60% of itself, and typically moves a centre by 0.1 eV, or by 0.3 for an early metal's d and 0.7 for a metal's p."}, "notes": ["Our DFT code projects the states on free atoms' orbitals, made orthogonal by Löwdin's method, and our own script averages over energy, so counts and shares are approximate.", "A shell's centre is the mean energy of the middle 80% of its filled states, over all its element's atoms, and its marks are the means around their 10% and 90% points. Its count includes its share of the bonds, so a formally empty shell has one too.", "Energies are from the Fermi level, and states are counted down to −17 eV. A shell may have gaps between its marks, so its centre is a mean and needn't be a level. Weight in a distant band can pull a mark far out, and the centre too.", "Densities of states are of both spins, and are converged to about 5%, except beside narrow peaks and in dips. Those at the Fermi level are averaged over about 0.1 eV, so beside a steep edge they take in its tail.", "The rest of the states lies in shells that aren't named, such as most elements' outer s, or in no orbital, as between the atoms. Most metals' empty p shells aren't projected on, so their neighbours' counts and shares take in part of that weight.", "These states are calculated without spin–orbit coupling, which would split W 5d."], "caution": "The crystal's structure or ground state is in some doubt; see the notes after the results.", "structure": {"cell": {"a": 3.161, "c": 9.565}, "sites": [["Ti", "2a", 0, 0, 0], ["W", "4e", 0, 0, 0.3269]], "relaxed_in": "r²SCAN", "starting_structure": "a calculated one from the Alexandria database"}, "values": {"filled_shells": {"Ti 3d": {"electrons_per_atom": 2.9, "centre_eV": -1.47, "lower_mark_eV": -3.7, "upper_mark_eV": -0.3}, "W 5d": {"electrons_per_atom": 5.0, "centre_eV": -2.15, "lower_mark_eV": -4.2, "upper_mark_eV": -0.5}}, "states_at_the_fermi_level_per_eV_per_atom": 0.97, "mean_states_per_eV_per_atom_in_ranges_from_the_fermi_level": {"−1.5 to 0 eV": 1.31, "−0.3 to 0 eV": 1.21, "0 to 0.3 eV": 0.72, "0 to 1.5 eV": 0.45}, "shares_at_the_fermi_level_percent": {"W 5d": 56, "Ti 3d": 29, "the rest": 15}, "states_at_the_fermi_level_per_eV_per_atom_of_its_element": {"Ti 3d": 0.84, "W 5d": 0.81}}, "ground_state": {"method": "r²SCAN", "program": "our DFT code", "energy_above_hull_meV_per_atom": 43, "magnetic_order": "none"}, "notes_on_the_results": {"notes": ["Within 1.5 eV of the Fermi level the density of states, per eV and atom and averaged over about 0.1 eV, is highest (1.68) at −0.55 eV. It stays above half of that from −1.93 to +0.08 eV, which reaches beyond those 1.5 eV. Within 1.5 eV of the Fermi level it is lowest (0.31) at +0.95 eV.", "The remaining notes are on the crystal's structure and ground state.", "Another structure of this formula, one built by analogy with a form of Ti₂W₃Mo, in space group P-3m1, lies 33 meV per atom below the crystal."]}, "run_times": {"this_property": ["Our DFT code, r²SCAN single point with density of states (3 atoms, 12×12×12 k-mesh, 22×22×22 k-mesh for the density of states): 32 s on 4 vCPUs (Intel Xeon)."]}}